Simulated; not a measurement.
{"formula": "Ni2In", "space_group": "P6_3/mmc", "property": "orbital make-up of the electronic states", "method": {"name": "r²SCAN, with Löwdin's projections of the states", "program": "our DFT code", "known_error": "In our tests on 61 crystals, our DFT code and VASP agreed within 0.05 eV on a centre and 1 point on a share nine times in ten, but another choice of orbitals often changes a share by 10 to 60% of itself, and typically moves a centre by 0.1 eV, or by 0.3 for an early metal's d and 0.7 for a metal's p."}, "notes": ["Our DFT code projects the states on free atoms' orbitals, made orthogonal by Löwdin's method, and our own script averages over energy, so counts and shares are approximate.", "A shell's centre is the mean energy of the middle 80% of its filled states, over all its element's atoms, and its marks are the means around their 10% and 90% points. Its count includes its share of the bonds, so a formally empty shell has one too.", "Energies are from the Fermi level, and states are counted down to −12 eV, or −17 for In 5s and In 5p. A shell may have gaps between its marks, so its centre is a mean and needn't be a level. Weight in a distant band can pull a mark far out, and the centre too.", "Densities of states are of both spins, and are converged to about 5%, except beside narrow peaks and in dips. Those at the Fermi level are averaged over about 0.1 eV, so beside a steep edge they take in its tail.", "The rest of the states lies in shells that aren't named, such as most elements' outer s, or in no orbital, as between the atoms. Most metals' empty p shells aren't projected on, so their neighbours' counts and shares take in part of that weight.", "These states are calculated without spin–orbit coupling, which would split In 5p.", "The remaining notes are on the crystal's structure and ground state.", "A real form can lie above another if it is made at high pressure or temperature. DFT can also misrank two forms, as r²SCAN puts rutile above anatase, and hcp Co above bcc."], "caution": "The crystal's structure or ground state is in some doubt; see the notes after the results.", "structure": {"cell": {"a": 4.263, "c": 5.187}, "sites": [["Ni", "2a", 0, 0, 0], ["Ni", "2c", "1/3", "2/3", 0.25], ["In", "2d", "1/3", "2/3", 0.75]], "relaxed_in": "r²SCAN", "starting_structure": "a measured one from the Crystallography Open Database"}, "values": {"filled_shells": {"Ni 3d": {"electrons_per_atom": 8.9, "centre_eV": -1.49, "lower_mark_eV": -2.9, "upper_mark_eV": -0.5}, "In 5s": {"electrons_per_atom": 1.2, "centre_eV": -6.35, "lower_mark_eV": -8.9, "upper_mark_eV": -3.0}, "In 5p": {"electrons_per_atom": 2.5, "centre_eV": -3.61, "lower_mark_eV": -7.3, "upper_mark_eV": -1.3}}, "states_at_the_fermi_level_per_eV_per_atom": 0.49, "mean_states_per_eV_per_atom_in_ranges_from_the_fermi_level": {"−1.5 to 0 eV": 2.25, "−0.3 to 0 eV": 1.02, "0 to 0.3 eV": 0.43, "0 to 1.5 eV": 0.38}, "shares_at_the_fermi_level_percent": {"Ni 3d": 74, "In 5p": 16, "In 5s": 3, "the rest": 7}, "states_at_the_fermi_level_per_eV_per_atom_of_its_element": {"Ni 3d": 0.54, "In 5s": 0.045, "In 5p": 0.23}}, "ground_state": {"method": "r²SCAN", "program": "our DFT code", "energy_above_hull_meV_per_atom": 138, "magnetic_order": "none"}, "notes_on_the_results": {"notes": ["Within 1.5 eV of the Fermi level the density of states, per eV and atom and averaged over about 0.1 eV, is highest (4.22) at −0.80 eV. It stays above half of that from −1.48 to −0.58 eV. Within 1.5 eV of the Fermi level it is lowest (0.23) at the upper end of that range.", "The remaining notes are on the crystal's structure and ground state.", "Another structure of this formula, one from OQMD in space group Cm, lies 65 meV per atom below the crystal."]}, "run_times": {"this_property": ["Our DFT code, r²SCAN single point with density of states (6 atoms, 700 k-points, 4,212-point k-mesh for the density of states): 18 s on 4 vCPUs (AMD EPYC)."]}}